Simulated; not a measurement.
{"material": "amorphous SiO₂/largely crystalline HfO₂ with an oxide layer of 50% Be and 50% La, at 3.6×10¹⁴ cations/cm²", "family": "thinner and thicker dipole layers between amorphous silica and largely crystalline hafnia", "design": {"dopant": "La", "codopant": "Be", "share": 50, "cations": 4}, "added_cations_1e14_per_cm2": {"Be": 1.81, "La": 1.81}, "method": "Learned potentials made this structure. NEP89 quenched the two films, and PET-MAD relaxed them, and then, with every mass set to 25 u, melted the middle of the stack at 5000 K, held it at 3200 K for 4.5 ps, cooled it to 1400 K in 9 ps and then to 100 K, and relaxed it. r²SCAN at 500 eV (PAW, Γ point, dipole correction) then relaxed it for up to 12 steps, towards 0.12 eV/Å. Atoms tagged 0 stayed where the potentials put them, and those tagged 2 moved as one body. The undoped stacks' and crystalline oxides' values were calculated beforehand in the DFT code, with the same PAW files. A threshold shift is the vacuum step of a blank, which is the same stack with a layer of HfO₂, less this stack's. The blank's layer has as many cations as this one. What HSE06 adds to the blank is taken from a blank with eight. No cell was tested for whether bonds still join the silica to the hafnia.", "check_against_measurements": "At this dose the method failed its check. With La, Al and Y, mean shifts from the blank were 0.165 V off, where predicting no shift gives 0.166, though the three came out in the measured order. From the stack with no layer, which wasn't the check's zero, they were 0.05 V off. The measured values were interpolated or scaled from other doses, and the other elements and quantities are unchecked at this one. No measured shift was compared for Be. Measured with La alone, in other stacks: −55 mV for each 10¹⁴/cm² (Suarez-Segovia et al., IEEE Electron Device Letters), and −0.35 V from a cap of unknown dose (Sato et al., VLSI Symposium 2008).", "limits": "There is no silicon channel, gate metal or fixed charge, and the layer was put at the interface by hand. The potentials have no explicit long-range electrostatics. PET-MAD's energies favour large dipoles more than r²SCAN's do, so it probably exaggerates differences between layers. The slab's free faces can set its gap. The melt's height is fixed by an assumed volume for each oxide, which the added thickness mostly repeats.", "note": "This is one small glass. Its step scatters from glass to glass by 0.6 to 1.2 V, depending on the layer, so only the mean of many is a prediction. A state's shares are as the DFT code divides it among the atoms, and another division would give other shares.", "zero_of_the_shifts": "The blank only adds HfO₂ to HfO₂, which should shift nothing, yet its vacuum step lies 0.21 ± 0.05 V from that of the stack with no layer, for an unknown cause. So the zero of these shifts is unsure by about that much, and those from the blank were mostly more negative than the measured ones.", "threshold_shift_of_all_cells_V": {"mean": -0.301, "standard_error": 0.077, "cells": 127, "mean_from_the_stack_with_no_layer": -0.089}, "r2SCAN": {"vacuum_step_hafnia_less_silica_eV": -0.21, "slab_gap_eV": 3.959, "highest_filled_state_shares": {"Si": 0.0, "O": 0.94, "Hf": 0.04, "La": 0.0, "Be": 0.01}, "lowest_empty_state_shares": {"Si": 0.11, "O": 0.5, "Hf": 0.25, "La": 0.14, "Be": 0.0}, "threshold_shift_V": -1.653, "largest_force_left_eV_per_angstrom": 0.069, "dopants": {"Be": {"effective_coordination_number": 3.29, "oxygen_bond_angstrom": 1.607, "share_of_its_oxygens_on_Si": 0.0, "share_of_its_oxygens_on_Hf": 1.0}, "La": {"effective_coordination_number": 5.14, "oxygen_bond_angstrom": 2.435, "share_of_its_oxygens_on_Si": 0.69, "share_of_its_oxygens_on_Hf": 0.69}}, "Si_O_Si_bridges": 41, "oxygens_on_one_Si": 14, "O_O_bonds": 0}, "structure_from_the_learned_potentials": {"cell_angstrom": [10.5, 10.5, 28.0], "elements": "Si O Si O O O O O O Si O O O O Si Si O Si O Si O O O O Si O Si Si O O Si O O Si Si Si O O O Si O Si O O O Si Si Si Si O O O O O O O O O O O Si Si O O Si O O Si O O O O Hf O O O O O O O O O O O Hf Hf Hf O Hf O O O O O Hf Hf O O Hf O Hf O O O Hf O O O O Hf Hf O O Hf O O O O Hf Hf O O Hf Hf O O Hf O O Hf O O O Hf Hf O O O Hf O Hf O Hf O O La O Be O Be La O O", "tags": "111010101100101011100001100001100000100110101101111001101110001000011100111121222112111212221112212122221211222122212111211211122111122112212222111111111", "positions_angstrom": [[6.592, 9.503, 14.493], [10.138, 1.193, 10.385], [2.132, 1.772, 12.219], [9.895, 1.526, 6.428], [7.332, 3.922, 15.089], [2.95, 8.216, 5.706], [3.632, 2.108, 12.772], [3.954, 6.67, 9.13], [7.882, 2.921, 10.238], [8.572, 1.479, 10.715], [7.539, 0.433, 5.659], [5.524, 9.154, 5.63], [1.852, 0.205, 12.339], [8.316, 4.594, 8.071], [9.022, 0.858, 13.688], [4.426, 3.384, 8.953], [1.127, 2.744, 12.963], [7.286, 4.254, 9.307], [9.472, 4.285, 13.06], [0.412, 2.685, 6.97], [1.203, 8.597, 7.617], [1.874, 0.763, 8.595], [1.94, 2.366, 6.554], [7.248, 5.202, 10.656], [1.108, 9.532, 13.193], [10.326, 4.081, 6.406], [7.068, 9.426, 6.101], [8.041, 10.284, 8.7], [0.317, 2.795, 8.599], [5.298, 8.524, 10.395], [0.03, 3.411, 13.938], [9.375, 7.399, 7.651], [2.1, 6.208, 7.2], [9.219, 7.242, 6.034], [4.06, 9.236, 6.36], [2.875, 1.327, 7.405], [9.728, 2.084, 14.483], [3.12, 4.274, 8.625], [8.546, 5.795, 5.708], [6.304, 5.194, 14.978], [7.223, 8.81, 15.786], [1.636, 7.568, 6.427], [10.052, 10.114, 13.398], [5.764, 4.244, 8.6], [6.552, 8.648, 13.165], [4.437, 3.404, 12.134], [8.265, 1.59, 6.536], [4.119, 8.274, 9.381], [1.424, 7.766, 10.639], [4.573, 3.141, 10.542], [7.786, 0.112, 10.266], [0.289, 7.352, 5.501], [3.415, 0.221, 6.361], [2.698, 8.654, 10.154], [5.932, 3.171, 12.765], [9.588, 9.929, 8.364], [6.704, 5.745, 13.476], [3.701, 4.767, 12.593], [8.494, 1.67, 12.319], [7.849, 1.303, 8.115], [10.303, 8.498, 8.414], [2.657, 5.803, 8.674], [0.007, 8.195, 9.976], [7.112, 9.356, 7.733], [8.732, 4.411, 6.527], [4.313, 8.902, 7.911], [8.168, 8.371, 5.499], [0.955, 1.692, 9.577], [2.017, 2.215, 10.665], [1.211, 8.152, 12.241], [4.19, 2.051, 8.051], [7.878, 3.098, 6.034], [3.358, 9.515, 15.97], [6.584, 6.06, 16.336], [1.891, 9.377, 14.592], [9.503, 0.687, 16.81], [0.836, 4.147, 22.5], [4.381, 0.595, 18.888], [4.337, 4.148, 22.5], [0.837, 9.397, 22.5], [9.589, 1.738, 20.491], [3.226, 0.89, 16.486], [0.975, 4.356, 14.911], [7.837, 9.396, 22.5], [6.047, 1.945, 18.492], [3.0, 5.451, 14.601], [6.026, 7.016, 18.096], [4.338, 9.396, 22.5], [2.721, 7.08, 18.17], [6.088, 9.713, 20.68], [6.086, 1.74, 20.491], [9.588, 9.713, 20.68], [7.7, 5.722, 18.764], [7.849, 0.52, 18.934], [0.904, 4.527, 17.106], [2.587, 8.246, 22.071], [4.334, 6.956, 22.438], [5.055, 10.057, 14.841], [9.588, 2.996, 22.073], [0.898, 6.033, 18.714], [4.338, 5.581, 20.97], [7.84, 4.147, 22.501], [7.84, 6.954, 22.441], [4.339, 1.706, 22.447], [9.373, 7.083, 18.39], [2.587, 4.465, 20.682], [2.052, 8.886, 17.53], [4.453, 8.067, 17.32], [9.588, 4.46, 20.678], [6.088, 2.996, 22.074], [9.588, 8.245, 22.071], [9.946, 8.84, 17.746], [0.838, 6.954, 22.444], [4.339, 0.334, 20.975], [2.582, 6.992, 20.486], [4.354, 5.773, 18.65], [0.838, 1.706, 22.446], [0.962, 3.041, 18.524], [7.618, 4.236, 12.418], [8.051, 9.959, 17.23], [2.589, 1.744, 20.492], [7.57, 8.232, 18.367], [9.707, 1.919, 18.327], [2.588, 2.998, 22.075], [0.898, 0.474, 18.785], [3.636, 7.147, 14.105], [2.781, 1.901, 18.343], [6.089, 4.464, 20.682], [6.088, 6.989, 20.488], [7.962, 4.369, 17.119], [4.296, 3.07, 18.983], [2.29, 6.149, 16.451], [7.916, 2.996, 18.565], [7.839, 0.331, 20.973], [0.837, 5.583, 20.97], [9.704, 3.379, 16.826], [4.764, 4.668, 15.026], [7.838, 1.704, 22.442], [0.839, 0.333, 20.974], [9.538, 5.817, 16.892], [7.84, 5.58, 20.971], [9.591, 6.989, 20.488], [6.088, 8.246, 22.07], [2.589, 9.717, 20.683], [2.905, 3.701, 17.045], [5.142, 7.253, 12.253], [5.79, 3.573, 17.18], [4.318, 4.119, 17.839], [1.652, 6.245, 9.964], [0.743, 9.666, 17.943], [5.366, 2.035, 15.21], [7.574, 0.389, 14.293], [6.476, 0.897, 16.801]]}, "structure_after_r2SCAN": {"cell_angstrom": [10.5, 10.5, 28.0], "elements": "Si O Si O O O O O O Si O O O O Si Si O Si O Si O O O O Si O Si Si O O Si O O Si Si Si O O O Si O Si O O O Si Si Si Si O O O O O O O O O O O Si Si O O Si O O Si O O O O Hf O O O O O O O O O O O Hf Hf Hf O Hf O O O O O Hf Hf O O Hf O Hf O O O Hf O O O O Hf Hf O O Hf O O O O Hf Hf O O Hf Hf O O Hf O O Hf O O O Hf Hf O O O Hf O Hf O Hf O O La O Be O Be La O O", "tags": "111010101100101011100001100001100000100110101101111001101110001000011100111121222112111212221112212122221211222122212111211211122111122112212222111111111", "positions_angstrom": [[6.933, 9.123, 14.208], [10.178, 1.154, 10.363], [2.254, 1.559, 12.132], [9.895, 1.526, 6.428], [7.541, 3.524, 14.801], [2.95, 8.216, 5.706], [3.711, 1.977, 12.734], [3.954, 6.67, 9.13], [7.946, 2.895, 10.225], [8.618, 1.445, 10.688], [7.539, 0.433, 5.659], [5.524, 9.154, 5.63], [2.068, -0.024, 12.226], [8.316, 4.594, 8.071], [9.158, 0.707, 13.598], [4.426, 3.384, 8.953], [1.12, 2.37, 12.854], [7.289, 4.247, 9.323], [9.67, 4.138, 13.0], [0.412, 2.685, 6.97], [1.203, 8.597, 7.617], [1.874, 0.763, 8.595], [1.94, 2.366, 6.554], [7.232, 5.13, 10.7], [1.247, 9.368, 13.114], [10.326, 4.081, 6.406], [7.068, 9.426, 6.101], [8.041, 10.284, 8.7], [0.317, 2.795, 8.599], [5.237, 8.536, 10.416], [0.174, 3.186, 13.852], [9.375, 7.399, 7.651], [2.1, 6.208, 7.2], [9.219, 7.242, 6.034], [4.06, 9.236, 6.36], [2.875, 1.327, 7.405], [9.799, 1.918, 14.438], [3.12, 4.274, 8.625], [8.546, 5.795, 5.708], [6.488, 4.783, 14.883], [7.676, 8.351, 15.384], [1.636, 7.568, 6.427], [10.22, 10.016, 13.26], [5.764, 4.244, 8.6], [6.97, 8.367, 12.812], [4.564, 3.236, 12.09], [8.265, 1.59, 6.536], [4.085, 8.279, 9.38], [1.411, 7.699, 10.589], [4.629, 3.023, 10.496], [7.802, 0.092, 10.264], [0.289, 7.352, 5.501], [3.415, 0.221, 6.361], [2.623, 8.63, 10.047], [6.048, 2.937, 12.656], [9.588, 9.929, 8.364], [6.833, 5.49, 13.441], [3.864, 4.636, 12.505], [8.576, 1.637, 12.29], [7.849, 1.303, 8.115], [10.303, 8.498, 8.414], [2.657, 5.803, 8.674], [-0.012, 8.153, 9.963], [7.112, 9.356, 7.733], [8.732, 4.411, 6.527], [4.313, 8.902, 7.911], [8.168, 8.371, 5.499], [0.979, 1.694, 9.571], [2.107, 2.138, 10.624], [1.258, 7.98, 12.191], [4.19, 2.051, 8.051], [7.878, 3.098, 6.034], [3.654, 8.854, 15.683], [6.882, 5.524, 16.263], [2.037, 9.108, 14.479], [9.81, 0.118, 16.552], [1.181, 3.443, 22.281], [4.713, -0.092, 18.678], [4.682, 3.444, 22.281], [1.182, 8.692, 22.282], [9.934, 1.034, 20.272], [3.622, 0.267, 16.248], [1.251, 4.003, 14.78], [8.182, 8.691, 22.281], [6.384, 1.296, 18.276], [3.227, 5.187, 14.494], [6.343, 6.402, 18.036], [4.684, 8.692, 22.281], [3.081, 6.513, 18.057], [6.433, 9.009, 20.462], [6.431, 1.036, 20.272], [9.934, 9.009, 20.461], [8.054, 5.079, 18.577], [8.2, -0.122, 18.706], [1.281, 3.909, 16.992], [2.932, 7.542, 21.852], [4.679, 6.252, 22.219], [5.354, 9.494, 14.564], [9.933, 2.292, 21.854], [1.217, 5.385, 18.536], [4.683, 4.877, 20.751], [8.185, 3.442, 22.282], [8.185, 6.25, 22.222], [4.684, 1.002, 22.228], [9.706, 6.469, 18.164], [2.932, 3.761, 20.463], [2.39, 8.264, 17.265], [4.795, 7.442, 17.232], [9.934, 3.756, 20.459], [6.433, 2.292, 21.855], [9.934, 7.541, 21.853], [10.282, 8.222, 17.489], [1.183, 6.25, 22.226], [4.684, -0.37, 20.756], [2.927, 6.288, 20.268], [4.663, 5.093, 18.466], [1.184, 1.001, 22.227], [1.316, 2.379, 18.366], [7.782, 3.978, 12.425], [8.39, 9.342, 16.984], [2.934, 1.039, 20.273], [7.91, 7.608, 18.092], [10.034, 1.293, 18.124], [2.933, 2.294, 21.856], [1.234, -0.192, 18.541], [3.872, 6.98, 14.243], [3.116, 1.22, 18.129], [6.434, 3.759, 20.463], [6.434, 6.285, 20.27], [8.272, 3.78, 16.922], [4.639, 2.396, 18.762], [2.612, 5.564, 16.381], [8.22, 2.367, 18.337], [8.184, -0.373, 20.754], [1.182, 4.879, 20.752], [10.052, 2.832, 16.726], [4.936, 4.314, 14.937], [8.183, 1.0, 22.224], [1.184, -0.371, 20.755], [9.824, 5.243, 16.664], [8.185, 4.876, 20.752], [9.936, 6.284, 20.27], [6.433, 7.542, 21.852], [2.934, 9.013, 20.464], [3.227, 3.039, 16.849], [5.411, 7.051, 12.117], [6.103, 2.948, 16.936], [4.628, 3.48, 17.646], [1.632, 6.187, 9.931], [1.076, 9.041, 17.652], [5.501, 1.491, 15.064], [7.714, 0.124, 14.069], [6.76, 0.269, 16.583]]}, "run_times": ["melt and quench of 2 cells with the learned potential PET-MAD, 64 runs (153 atoms): 1,815 to 4,744 s each on 4 vCPUs (AMD EPYC, Intel Xeon).", "r²SCAN relaxation, 127 runs (153 atoms): 96 to 649 s each on 16 vCPUs (AMD EPYC, Intel Xeon).", "HSE06 single point, 4 runs (153 atoms): 370 to 755 s each on 16 vCPUs (AMD EPYC, Intel Xeon)."]}